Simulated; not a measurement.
{"formula": "TlCuTc2O8", "space_group": "C2/m", "property": "elastic stiffness", "method": {"name": "r²SCAN, from the stresses under strains of about 1% with the atoms relaxed, at 0 K", "program": "dft", "known_error": "In our tests of r²SCAN on semiconductors and insulators without moments, the bulk modulus was typically 6% from the measured one (167 crystals), and the shear modulus 4%, mostly too high (57)."}, "notes": ["The constants are the independent ones, in Voigt's notation, with x along a and y in the plane of a and b.", "The first three moduli are a polycrystal's, as Hill's means of Reuss's and Voigt's bounds, and they give the sound speeds and the Debye temperature. The hydrostatic bulk modulus is a single crystal's, in the limit of zero pressure. The minimum conductivity is Cahill's estimate of what vibrations alone would carry in the same solid fully disordered, at high temperature, and isn't the crystal's.", "An elastically stable crystal can still have unstable vibrations.", "The values leave out spin–orbit coupling.", "The remaining notes are on the crystal's structure and ground state.", "r²SCAN binds monovalent Cu in oxides too weakly against divalent Cu and the metal, by about 0.1 eV for each Cu atom in our test against measurement. So it makes Cu₂O unstable against CuO and Cu, though the real one is stable.", "r²SCAN puts Cu's and Ag's filled d levels too high, so such a compound's gap is typically 0.8 to 1.5 eV too narrow, and can close."], "caution": "Some of these results are doubtful; see the notes after them.", "values": {"bulk_modulus_GPa": 22.8, "shear_modulus_GPa": 13.0, "young_modulus_GPa": 32.7, "poisson_ratio": 0.26, "elastically_stable": true, "elastic_constants_GPa": {"C11": 36.1, "C12": 17.8, "C13": 8.8, "C22": 66.5, "C23": 26.4, "C33": 35.8, "C44": 15.1, "C55": 12.3, "C66": 14.3, "C15": -9.4, "C25": -2.7, "C35": -4.1, "C46": 2.9}, "density_g_per_cm3": 5.02, "hydrostatic_bulk_modulus_GPa": 18.4, "bulk_modulus_bounds_GPa": [18.4, 27.2], "shear_modulus_bounds_GPa": [11.9, 14.0], "universal_anisotropy_index": 1.4, "bulk_over_shear_modulus": 1.76, "young_moduli_along_x_y_z_GPa": [25.2, 42.3, 24.6], "linear_compressibilities_along_x_y_z_per_TPa": [30.7, -2.01, 25.5], "longitudinal_sound_speed_km_per_s": 2.82, "transverse_sound_speed_km_per_s": 1.61, "mean_sound_speed_km_per_s": 1.79, "debye_temperature_K": 210, "minimum_lattice_thermal_conductivity_W_per_m_K": 0.52}, "structure": {"cell": {"a": 8.502, "b": 5.908, "c": 7.876, "beta": 98.37}, "sites": [["Tl", "2a", 0, 0, 0], ["Cu", "2c", 0, 0, 0.5], ["Tc", "4i", 0.3876, 0, 0.7085], ["O", "4i", 0.2327, 0, 0.5398], ["O", "4i", 0.3169, 0, 0.9021], ["O", "8j", 0.0001, 0.2578, 0.3071]], "relaxed_in": "r²SCAN", "starting_structure": "a calculated one from the Alexandria database"}, "ground_state": {"method": "r²SCAN", "program": "dft", "energy_above_hull_meV_per_atom": 7, "magnetic_order": "none"}, "notes_on_the_results": {"notes": ["The crystal is so anisotropic that its polycrystal's bulk modulus, and what follows from that, is only a rough guide."]}, "run_times": {"this_property": ["r²SCAN relaxation in a fixed cell for the elastic constants, 9 runs (12 atoms, 294 k-points): from 19 s (1 step) to 81 s (6 steps) on 16 vCPUs (Intel Xeon), summing to 6.7 min.", "r²SCAN single point for the elastic constants (12 atoms, 294 k-points): 7 s on 16 vCPUs (Intel Xeon).", "Together these used 1.8 vCPU-hours."]}}